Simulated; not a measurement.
{"formula": "Ca4PrO(BO3)3", "space_group": "Cm", "property": "surface energy and band edges", "of": {"face": "(2 0 -1)", "terminations": ["O, with 2 O at 0.11 Å beneath it as cut", "2 O, with 2 O at 0.17 Å and OB2 at 0.48 Å beneath it as cut"]}, "method": {"name": "r²SCAN on a slab", "program": "our DFT code"}, "notes": ["The cut breaks 10.2 Ca–O (2.35 to 2.45 Å) and 2.6 Pr–O (2.31 to 2.43 Å) bonds per nm², for the two new faces together.", "The slab's two sides differ, so its energy and stress are their means, and any pair of numbers is in the order of the terminations.", "The slab is bare and stoichiometric. A learned potential (PET-OMat) chose its cut.", "The remaining notes are on the crystal's structure and ground state.", "Pr is calculated as trivalent, with its 4f electrons held in the core, so their moment and levels are left out. Its PAW file is pslibrary's, regenerated with an added f projector that was set by agreement with VASP.", "Pr's filled 4f level can really lie above the anions' bands, and narrow the gap greatly.", "The gap in r²SCAN is usually too narrow, unless a real 4f level lies inside it."], "caution": "Some of these results are doubtful; see the notes after them.", "structure": {"cell": {"a": 8.139, "b": 16.001, "c": 3.617, "beta": 101.4}, "sites": [["Ca", "4b", 0, 0.1139, 0], ["Ca", "4b", 0.1275, 0.3184, 0.336], ["Pr", "2a", 0.3548, 0, 0.6662], ["B", "2a", 0.7399, 0, 0.3753], ["B", "4b", 0.3122, 0.1953, 0.7572], ["O", "2a", 0.1744, 0, 0.0841], ["O", "2a", 0.5671, 0, 0.277], ["O", "4b", 0.1587, 0.8308, 0.5583], ["O", "4b", 0.325, 0.4251, 0.4242], ["O", "4b", 0.3237, 0.27, 0.9473], ["O", "4b", 0.4537, 0.1467, 0.7606]], "relaxed_in": "r²SCAN", "starting_structure": "a measured one from the Crystallography Open Database", "slab": {"atoms": 108, "thickness_A": 17.7, "surface_cell": {"a": 9.37, "b": 9.37, "gamma": 62.8}}}, "values": {"mean_surface_energy_J_per_m2": null, "ionisation_energy_eV": null, "electron_affinity_eV": null}, "ground_state": {"method": "r²SCAN", "program": "our DFT code", "energy_above_hull_meV_per_atom": 0, "magnetic_order_without_4f_moments": "none"}, "notes_on_the_results": {"notes": ["As cut, the slab has an electric field inside, from a polar cut or from charge that passes between its sides, and it wasn't relaxed. Another termination of this face needn't have one. Such a field tilts a slab's levels, and makes its energy depend on its thickness. So its figures are unreliable, and none is given as a value."], "on_the_method": {"known_error": "None applies, since it gives no value."}}, "run_times": {"this_property": ["The learned potential PET-OMat, first guess at the structure, which DFT may not use (18 atoms): 10 s on 4 vCPUs (AMD EPYC).", "The learned potential PET-OMat, screening and relaxations of candidate slabs, 6 runs (at most 128 atoms): from 1.9 min (1 face) to 12 min (13 faces) on 16 vCPUs (AMD EPYC), summing to 32 min.", "Our DFT code, r²SCAN single point, 20 runs: from 31 s (18 atoms, 931 k-points) to 8.0 min (108 atoms, 42 k-points, cell with vacuum) on 16 vCPUs (AMD EPYC), summing to 47 min.", "Our DFT code, r²SCAN single point, 6 runs (18 atoms): from 20 s (63 k-points) to 56 s (72 k-points) on 4 vCPUs (Intel Xeon), summing to 4.1 min.", "Our DFT code, r²SCAN single point with band energies, 2 runs (18 atoms, bands at 1 k-point): 13 s (24 k-points) and 18 s (45 k-points) on 4 vCPUs (Intel Xeon).", "Our DFT code, HSE06 single point with band energies (18 atoms, 24 k-points, bands at 1 k-point): 54 s on 16 vCPUs (AMD EPYC).", "Together these used 22 vCPU-hours.", "These runs were for 8 cuts of its faces together."]}}